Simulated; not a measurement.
{"material": "Tb on Ga₂AsP(001)", "family": "semiconductors under one contact", "design": {"semiconductor": "Ga2AsP", "face": "(001)", "contact": "Tb"}, "name": "Tb on Ga₂AsP(001)", "semiconductor": "Ga2AsP", "semiconductor_face": "(001)", "contact": "Tb", "contact_structure": "hcp", "contact_space_group": "P6_3/mmc", "spin": "none, so any magnetic order is left out", "terminating_element": null, "segregated_element": null, "method": "Periodic cells of alternating semiconductor and contact, each with two interfaces and its own orientation of the contact, which takes the strain. The learned potential PET-MAD chose each cell's endings and arrangement. Our DFT code then relaxed all but the semiconductor's middle in r²SCAN (PAW, 480 eV). A barrier joins r²SCAN's Fermi level to the bulk's HSE06 band edges through the electrostatic potential in that middle, with spin–orbit coupling in the valence edge. It and the interface energy are means of the cell's two interfaces. The interface energy is against the bulk semiconductor and the strained contact, whose strain energy is the learned potential's, at the chemical potentials given, which are in the middle of any range that is left free, and against the pure element for any added atoms. That with no reservoir has each cell at the potentials that favour it least, of those that the two crystals allow with the difference between the two mixed elements held as given. A relaxation has settled once its forces are under 0.12 eV/Å and the next step promises under 0.03 eV, or once they are under 0.35 eV/Å and two steps have gained under 0.03 eV.", "check_against_measurements": {"summary": "The calculated electron barriers were compared with 84 published values, for cleanly laid metals and a few silicides on 16 semiconductors, and their difference between two semiconductors under one contact was 0.42 eV off (root mean square), or 0.38 eV without two partly finished cases. Diamond, SiC, GaN and ZnO were then set aside, as their barriers had been 0.6 to 1.2 eV off in separate checks of changing the contact, and on the other eleven it was 0.30 eV off, against 0.58 eV for predicting none, with barriers that were 0.16 eV too low on average, and nearly 0.4 eV on ZnS, ZnTe and CdTe. The difference between two contacts on one III–V crystal was worse than predicting none, and so was that between two nitrides or other such compounds on Si or Ge. On Ge, counting a later comparison, six of the seven contacts that were calculated under 0.35 eV measure 0.49 to 0.60. The ordered alloys, InAs, GaSb, AlSb, AlP, BP, BAs, BeTe, CdSe, the polar faces of CdS, compound contacts on any of these but Si and Ge, hole barriers, interface energies and the effect of changing the face are unchecked.", "properties": {"electron barrier": {"bar": "missed, with an error in a change of 0.42 eV, against a bar of 0.40 and 1.50 for predicting no change, once two partly finished cases are counted", "least_change_taken_as_resolved": "0.45 eV"}}, "failed": {"a barrier's change between two contacts on one III–V crystal": "an error in a change of 0.22 eV, against a bar of 0.40 and 0.17 for predicting no change", "a barrier's change between two nitrides or other such compounds on Si or Ge": "an error in a change of 0.36 eV, against a bar of 0.40 and 0.26 for predicting no change"}}, "known_limit": "Where our DFT code holds a lanthanide's 4f shell in the core, it uses pslibrary's PAW files with an added f projector. That projector was set by agreement with VASP, so a repeat in VASP isn't wholly independent.", "notes": ["arsenic's chemical potential is against its layers as r²SCAN relaxed them, which lie much further apart than in grey arsenic", "the 4f electrons of Tb are held in the core, as for a trivalent atom", "every interface is clean and at 0 K; the search lets the outer 3 to 4 Å of each crystal mix, which for a reactive metal can take up most or all of the contact, as that may be only 11 Å thick", "the search is short and can miss the lowest arrangement, and the barriers have no image lowering or band bending", "the k-mesh is shifted to leave out the zone's centre, so states at a band's very edge aren't sampled; a negative barrier means that the Fermi level lies in the band, and its size is rough", "VASP supplied the band edges' small steps from the k-mesh to the true extrema, and the spin–orbit shift", "the learned potential was given Y in place of Tb", "the two mixed elements' chemical potentials differ as the energies of formation of GaAs and GaP do, or as nearly as the contact allows", "Ga₂AsP is an ordered crystal, which stands for the alloy with equal parts"], "caution": "Some of these results are doubtful; see the notes after them.", "electron_barrier_eV": 0.56, "hole_barrier_eV": 1.24, "hse06_band_gap_eV": 1.81, "interface_energy_J_per_m2": -3.96, "interface_energy_with_no_reservoir_J_per_m2": -3.61, "values_are": "means over the cells", "cells_without_a_result": 0, "barrier_standard_error_eV": 0.14, "barrier_standard_error_is": "from the 0.14 eV by which such a contact's cells usually scatter", "chemical_potentials_against_the_elements_eV": {"Ga": -0.44, "As": -0.44, "P": -0.59, "Tb": 0.0}, "cells": [{"contact_face": "(10-10)", "contact_strains_percent": [1.5, -1.2], "area_angstrom2": 61.8, "formula": "As21Ga36P21Tb30", "electron_barrier_eV": 0.56, "hole_barrier_eV": 1.24, "interface_energy_J_per_m2": -3.96, "rough_electron_barriers_at_the_semiconductors_upper_and_lower_faces_from_the_field_in_its_middle_eV": [0.69, 0.44], "k_mesh": [6, 2, 1], "largest_force_eV_per_angstrom": 0.1, "relaxation_settled": true, "thickest_mixed_layer_angstrom": 7.3, "contact_atoms": 30, "contact_atoms_over_3.6_angstrom_from_the_semiconductors": 2, "structure_from_the_learned_potential": {"lattice_angstrom": [[3.93, 3.931, 0.0], [-7.861, 7.861, 0.0], [4.236, -0.875, 40.582]], "species": ["P", "Tb", "Tb", "P", "P", "P", "Tb", "Ga", "Tb", "P", "Tb", "Tb", "Ga", "Ga", "Ga", "Tb", "Tb", "As", "Tb", "As", "As", "As", "Ga", "Ga", "Ga", "Ga", "P", "P", "P", "P", "Ga", "Ga", "Ga", "Ga", "As", "As", "As", "As", "Ga", "Ga", "Ga", "Ga", "P", "P", "P", "P", "Ga", "Ga", "Ga", "Ga", "As", "As", "As", "As", "Ga", "Ga", "Ga", "Ga", "P", "P", "P", "P", "Ga", "Ga", "Ga", "Ga", "As", "As", "As", "As", "Ga", "Ga", "Ga", "Ga", "P", "P", "P", "P", "Ga", "Ga", "Tb", "Ga", "Tb", "Tb", "Ga", "As", "Tb", "Tb", "Tb", "As", "As", "Tb", "As", "Tb", "Tb", "Tb", "Tb", "Tb", "As", "Tb", "Tb", "Tb", "Tb", "Tb", "Tb", "Tb", "Tb", "Tb"], "cartesian_positions_angstrom": [[-5.053, 8.099, -17.442], [-1.476, 4.803, -16.275], [1.116, 1.842, -15.856], [0.631, 6.558, -15.473], [3.036, 3.833, -15.497], [-2.015, 9.188, -15.141], [-3.983, 7.218, -14.987], [-1.328, 3.001, -14.038], [1.055, 4.491, -13.58], [-2.06, 5.314, -13.429], [-3.43, 10.583, -13.281], [-0.607, 7.754, -13.317], [-5.78, 9.096, -13.062], [-0.274, 1.508, -12.272], [-3.332, 7.635, -11.942], [-1.764, 3.932, -10.977], [2.081, 3.642, -10.403], [0.137, 5.918, -10.077], [-5.805, 8.0, -10.234], [-3.775, 5.822, -10.081], [-3.507, 9.688, -10.33], [-0.103, 1.926, -9.635], [-1.885, 5.973, -8.482], [-1.818, 9.605, -8.465], [1.815, 5.95, -8.221], [-5.814, 9.835, -8.079], [-1.938, 7.813, -7.005], [-5.881, 7.727, -7.007], [1.944, 3.981, -6.896], [-1.972, 4.018, -7.004], [-3.93, 3.931, -5.61], [-3.93, 7.862, -5.61], [0.0, 0.0, -5.61], [0.0, 3.931, -5.61], [-3.93, 5.896, -4.171], [-3.93, 9.827, -4.171], [0.0, 1.965, -4.171], [0.0, 5.896, -4.171], [-1.965, 9.827, -2.731], [-5.896, 9.827, -2.731], [1.965, 5.896, -2.731], [-1.965, 5.896, -2.731], [-1.965, 7.862, -1.39], [-5.896, 7.862, -1.39], [1.965, 3.931, -1.39], [-1.965, 3.931, -1.39], [-3.93, 3.931, -0.048], [-3.93, 7.862, -0.048], [0.0, 0.0, -0.048], [0.0, 3.931, -0.048], [-3.93, 5.896, 1.39], [-3.93, 9.827, 1.39], [0.0, 1.965, 1.39], [0.0, 5.896, 1.39], [-1.965, 9.827, 2.83], [-5.896, 9.827, 2.83], [1.965, 5.896, 2.83], [-1.965, 5.896, 2.83], [-1.965, 7.862, 4.172], [-5.896, 7.862, 4.172], [1.965, 3.931, 4.172], [-1.965, 3.931, 4.172], [-3.93, 3.931, 5.513], [-3.93, 7.862, 5.513], [0.0, 0.0, 5.513], [0.0, 3.931, 5.513], [-3.907, 5.904, 6.97], [-3.913, 9.821, 6.949], [-0.029, 1.963, 6.951], [-0.003, 5.894, 6.969], [1.975, 2.052, 8.329], [-5.88, 5.956, 8.373], [-1.999, 1.957, 8.415], [-1.95, 5.84, 8.413], [-6.0, 7.952, 9.754], [-1.914, 7.885, 9.761], [1.816, 3.907, 9.827], [-1.916, 3.891, 9.856], [-4.003, 8.316, 11.061], [-4.372, 11.01, 11.282], [0.037, 2.202, 11.237], [0.111, 7.786, 11.288], [-5.75, 6.094, 11.831], [-1.964, 5.92, 11.864], [1.139, 5.578, 12.547], [1.42, 2.019, 13.814], [3.286, 4.073, 14.2], [-4.048, 8.247, 14.095], [-0.238, 8.037, 14.236], [-6.068, 6.336, 14.828], [-2.238, 6.123, 14.777], [-0.484, 3.896, 14.845], [1.396, 5.95, 15.399], [-6.327, 9.179, 16.742], [-3.947, 6.248, 17.012], [-3.201, 9.719, 17.569], [2.276, 4.776, 17.921], [-0.567, 6.623, 17.478], [-0.296, 3.504, 17.754], [-4.997, 7.593, 19.734], [0.505, 2.304, 20.219], [-2.19, 4.588, 19.696], [-4.209, 10.837, 20.939], [0.938, 5.702, 21.455], [-1.716, 8.155, 20.658], [-5.699, 8.295, 23.044], [-0.456, 3.243, 23.351], [-3.057, 5.524, 23.242]]}, "structure_relaxed_in_r2scan": {"lattice_angstrom": [[3.93, 3.931, 0.0], [-7.861, 7.861, 0.0], [4.225, -0.84, 40.552]], "species": ["P", "Tb", "Tb", "P", "P", "P", "Tb", "Ga", "Tb", "P", "Tb", "Tb", "Ga", "Ga", "Ga", "Tb", "Tb", "As", "Tb", "As", "As", "As", "Ga", "Ga", "Ga", "Ga", "P", "P", "P", "P", "Ga", "Ga", "Ga", "Ga", "As", "As", "As", "As", "Ga", "Ga", "Ga", "Ga", "P", "P", "P", "P", "Ga", "Ga", "Ga", "Ga", "As", "As", "As", "As", "Ga", "Ga", "Ga", "Ga", "P", "P", "P", "P", "Ga", "Ga", "Ga", "Ga", "As", "As", "As", "As", "Ga", "Ga", "Ga", "Ga", "P", "P", "P", "P", "Ga", "Ga", "Tb", "Ga", "Tb", "Tb", "Ga", "As", "Tb", "Tb", "Tb", "As", "As", "Tb", "As", "Tb", "Tb", "Tb", "Tb", "Tb", "As", "Tb", "Tb", "Tb", "Tb", "Tb", "Tb", "Tb", "Tb", "Tb"], "cartesian_positions_angstrom": [[-5.055, 8.178, -17.457], [-1.419, 4.793, -16.244], [1.128, 1.842, -15.819], [0.666, 6.539, -15.462], [3.094, 3.797, -15.546], [-1.924, 9.194, -15.133], [-3.897, 7.219, -15.03], [-1.342, 3.057, -13.916], [1.162, 4.493, -13.6], [-1.997, 5.338, -13.387], [-3.306, 10.657, -13.307], [-0.534, 7.736, -13.292], [-5.687, 9.186, -12.998], [-0.143, 1.612, -12.213], [-3.364, 7.539, -12.008], [-1.744, 3.906, -10.944], [2.073, 3.592, -10.458], [0.134, 5.902, -9.997], [-5.711, 8.01, -10.158], [-3.739, 5.791, -10.04], [-3.404, 9.656, -10.496], [-0.099, 1.874, -9.592], [-1.884, 5.958, -8.441], [-1.833, 9.557, -8.524], [1.826, 5.941, -8.2], [-5.742, 9.875, -8.071], [-1.942, 7.814, -6.983], [-5.896, 7.741, -6.998], [1.939, 3.999, -6.86], [-1.965, 4.007, -6.971], [-3.93, 3.931, -5.61], [-3.93, 7.862, -5.61], [0.0, 0.0, -5.61], [0.0, 3.931, -5.61], [-3.93, 5.896, -4.171], [-3.93, 9.827, -4.171], [0.0, 1.965, -4.171], [0.0, 5.896, -4.171], [-1.965, 9.827, -2.731], [-5.896, 9.827, -2.731], [1.965, 5.896, -2.731], [-1.965, 5.896, -2.731], [-1.965, 7.862, -1.39], [-5.896, 7.862, -1.39], [1.965, 3.931, -1.39], [-1.965, 3.931, -1.39], [-3.93, 3.931, -0.048], [-3.93, 7.862, -0.048], [0.0, 0.0, -0.048], [0.0, 3.931, -0.048], [-3.93, 5.896, 1.39], [-3.93, 9.827, 1.39], [0.0, 1.965, 1.39], [0.0, 5.896, 1.39], [-1.965, 9.827, 2.83], [-5.896, 9.827, 2.83], [1.965, 5.896, 2.83], [-1.965, 5.896, 2.83], [-1.965, 7.862, 4.172], [-5.896, 7.862, 4.172], [1.965, 3.931, 4.172], [-1.965, 3.931, 4.172], [-3.93, 3.931, 5.513], [-3.93, 7.862, 5.513], [0.0, 0.0, 5.513], [0.0, 3.931, 5.513], [-3.901, 5.898, 6.951], [-3.912, 9.813, 6.943], [-0.055, 1.961, 6.925], [0.0, 5.902, 6.968], [1.938, 2.007, 8.298], [-5.866, 5.926, 8.372], [-1.992, 1.966, 8.44], [-1.952, 5.856, 8.418], [-6.015, 7.923, 9.713], [-1.951, 7.878, 9.772], [1.856, 3.875, 9.707], [-1.907, 3.934, 9.839], [-4.074, 8.413, 11.037], [-4.224, 11.228, 11.141], [0.072, 2.596, 11.454], [0.226, 7.675, 11.39], [-5.725, 5.999, 11.816], [-2.049, 6.044, 11.936], [1.078, 5.527, 12.612], [1.375, 2.044, 14.001], [3.306, 4.039, 14.117], [-4.155, 8.141, 14.095], [-0.332, 8.112, 14.358], [-6.182, 6.284, 14.743], [-2.284, 6.139, 14.836], [-0.553, 3.926, 14.95], [1.38, 5.918, 15.289], [-6.344, 9.118, 16.817], [-3.778, 6.317, 17.253], [-3.127, 9.732, 17.513], [2.277, 4.653, 17.906], [-0.383, 6.72, 17.6], [-0.374, 3.487, 17.771], [-5.019, 7.677, 19.725], [0.494, 2.281, 20.259], [-2.108, 4.616, 19.743], [-4.25, 10.906, 20.878], [0.958, 5.735, 21.522], [-1.703, 8.209, 20.536], [-5.694, 8.327, 23.015], [-0.385, 3.26, 23.307], [-2.994, 5.549, 23.199]]}}], "notes_on_the_results": {"notes": ["in cell 1 the two interfaces together are rich in the semiconductor's anions, as the search could choose among a face's endings and add atoms; a real contact with fewer to draw on could have another barrier", "in its cell the two crystals have mixed, so the interface isn't abrupt: the barrier there is that of the mixed layer found, and not of the contact's own crystal and face, and the interface energy includes the heat of that reaction, as far as this thin cell and short search let it go", "the search could add or remove atoms at the chemical potentials given, as if from a reservoir, and the interface energy includes what that gained; had the two crystals been their only source, with pure elements left over or the alloy's proportions shifted, the same cells would give −3.61 J/m², or less if those elements reacted in turn", "along (001) this ordered alloy is a stack of pure planes, and the search tried only three of each face's four endings, so which parent compound's layer meets the contact, and a surplus of up to a plane, may come from that limit or from only a slight preference"]}, "run_times": ["structure search with the learned potential PET-MAD (108 atoms): 368 s on 16 vCPUs (AMD EPYC).", "r²SCAN relaxation in our DFT code (108 atoms): 230 s on 16 vCPUs (AMD EPYC).", "r²SCAN single point in our DFT code (108 atoms): 1,072 s on 16 vCPUs (Intel Xeon)."]}